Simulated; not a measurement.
{"formula": "Y2Mo4O15", "space_group": "P2_1/c", "property": "orbital make-up of the electronic states", "method": {"name": "r²SCAN, with Löwdin's projections of the states", "program": "our DFT code", "known_error": "In our tests on 61 crystals, our DFT code and VASP agreed within 0.05 eV on a centre and 1 point on a share nine times in ten, but another choice of orbitals often changes a share by 10 to 60% of itself, and typically moves a centre by 0.1 eV, or by 0.3 for an early metal's d and 0.7 for a metal's p."}, "notes": ["Our DFT code projects the states on free atoms' orbitals, made orthogonal by Löwdin's method, and our own script averages over energy, so counts and shares are approximate.", "A shell's centre is the mean energy of the middle 80% of its filled states, over all its element's atoms, and its marks are the means around their 10% and 90% points. Its count includes its share of the bonds, so a formally empty shell has one too.", "What a shell has below the lowest energy that is counted, as in the 2s bands of N, O and F, is left out, so its count can be short.", "Energies are from the valence-band top, and states are counted down to −12 eV. A shell may have gaps between its marks, so its centre is a mean and needn't be a level. Weight in a distant band can pull a mark far out, and the centre too.", "The shares of the highest filled and the lowest empty state are means over any states that are degenerate with them. Those within 0.3 eV can differ, since a flatter band nearby can outweigh that state.", "The rest of the states lies in shells that aren't named, such as most elements' outer s, or in no orbital, as between the atoms. Most metals' empty p shells aren't projected on, so their neighbours' counts and shares take in part of that weight.", "The d shell of Y is wide enough to take in part of the neighbours' states, so its weight in the filled states can be too high.", "The remaining notes are on the crystal's structure and ground state.", "In a wide-gap oxide of Ti, V, Nb, Ta, Mo or W, the gap in r²SCAN is typically 0 to 15% below the measured edge of absorption, by our tests."], "structure": {"cell": {"a": 6.819, "b": 9.604, "c": 10.588, "beta": 105.27}, "sites": [["Y", "4e", 0.2891, 0.023, 0.7246], ["Mo", "4e", 0.1197, 0.0962, 0.1551], ["Mo", "4e", 0.4196, 0.7434, 0.9893], ["O", "2a", 0, 0, 0], ["O", "4e", 0.0523, 0.0292, 0.2913], ["O", "4e", 0.1107, 0.2227, 0.6461], ["O", "4e", 0.2558, 0.6352, 0.3843], ["O", "4e", 0.2815, 0.6528, 0.0821], ["O", "4e", 0.3768, 0.0567, 0.1812], ["O", "4e", 0.3801, 0.168, 0.9006], ["O", "4e", 0.4791, 0.1267, 0.604]], "relaxed_in": "r²SCAN", "starting_structure": "a measured one from the Crystallography Open Database"}, "values": {"filled_shells": {"Y 4d": {"electrons_per_atom": 1.0, "centre_eV": -2.65, "lower_mark_eV": -4.2, "upper_mark_eV": -0.9}, "Mo 4d": {"electrons_per_atom": 3.4, "centre_eV": -3.54, "lower_mark_eV": -4.5, "upper_mark_eV": -2.5}, "O 2p": {"electrons_per_atom": 4.7, "centre_eV": -1.84, "lower_mark_eV": -4.0, "upper_mark_eV": -0.3}}, "shares_within_0.3_eV_of_the_valence_band_top_percent": {"O 2p": 97, "Mo 4d": 1, "the rest": 2}, "shares_within_0.3_eV_of_the_conduction_band_bottom_percent": {"Mo 4d": 58, "O 2p": 32, "Y 4d": 5, "the rest": 5}, "shares_of_the_highest_filled_state_percent": {"O 2p": 98, "the rest": 1}, "shares_of_the_lowest_empty_state_percent": {"Mo 4d": 58, "O 2p": 28, "Y 4d": 10, "the rest": 4}}, "ground_state": {"method": "r²SCAN", "program": "our DFT code", "energy_above_hull_meV_per_atom": 0, "magnetic_order": "none"}, "run_times": {"this_property": ["Our DFT code, r²SCAN single point with density of states (42 atoms, 36 k-points, 324-point k-mesh for the density of states): 2.1 min on 16 vCPUs (AMD EPYC)."]}}